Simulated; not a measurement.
{"material": "amorphous Nd₀.₉Si₀.₁O₁.₅₅ on GaN", "family": "amorphous insulators on GaN and silicon carbide", "design": {"channel": "GaN", "host": "Nd", "guest": "Si", "share": 0.1, "nitrogen": 0}, "what": "one cell of amorphous Nd₀.₉Si₀.₁O₁.₅₅", "formula": "Nd34O59Si4", "method": "Quenched from the melt with the learned potential PET-MAD, which also gave the vibrations, and relaxed with its cell in r²SCAN (our DFT code). The gap with vibrations is from one snapshot, so its difference from the gap at rest is noisy. A gap is at Γ. It passes over one filled level for every 20 anions, and up to as many empty ones that are spread over fewer than ten atoms. The optical permittivity is from r²SCAN in VASP.", "check_against_measurements": {"summary": "Barriers for holes were compared with 18 photoemission values from three groups, mostly of simple oxides on GaN. A change of insulator within one group's values was 0.63 eV off, against 1.03 eV for predicting no change, but among the metal oxides alone it was hardly better than predicting no change. Barriers for electrons failed the same check (1.6 eV off, no better than no change), and oxynitrides, the interface's own dipole and the other properties are unchecked.", "properties": {"barrier for holes": {"bar": "missed, with an error in a change of 0.63 eV, where 0.5 was allowed and predicting no change gives 1.03", "least_change_taken_as_resolved": "0.65 eV"}}, "failed": {"barrier for electrons": "an error in a change of 1.63 eV, against a bar of 0.50 and 1.60 for predicting no change"}}, "known_limit": "Against 12 measured cases on GaN and SiC, ten of this method's conduction edges were within about 0.8 eV, as often high as low. MgO's was about 3 eV too low, and that of an oxide of Al and Ti 1.5 eV too high. So a change in the barrier for electrons between insulators was no better than predicting none. Where our DFT code holds a lanthanide's 4f shell in the core, it uses pslibrary's PAW files with an added f projector. That projector was set by agreement with VASP, so a repeat in VASP isn't wholly independent.", "caveats": ["The learned potential treated Nd as La. DFT has Nd with its 4f shell in the core, so the edges leave out any 4f levels.", "By our own rule, a cell is partly crystallised if its cations' strongest Bragg peak is over half a perfect crystal's. Glassy ones have 0.15 to 0.4 of it, and some lie between.", "The hybrid's gaps of these glasses can miss those of real films by about 2 eV either way. Silica's is 9.9 eV against a measured 8.9 (Afanas'ev and Stesmans, 2000), and MgO's barriers on GaN are 2.3 eV for holes and 0.1 for electrons, against a measured 1.2 and 2.8 (Supardan and colleagues, 2019)."], "quench_ps": 13.8, "partly_crystallised": false, "density_g_cm3": 6.21, "optical_permittivity_zz": 3.827, "gap_ev": {"r2scan": 3.679, "hse06": 4.647, "dielectric_dependent_pbe0": 5.48, "dielectric_dependent_pbe0_with_vibrations": 5.466}, "cations": {"Nd": {"anions_around": 6.5, "median_bond_angstrom": 2.427}, "Si": {"anions_around": 4.0, "median_bond_angstrom": 1.635}}, "largest_force_left_ev_angstrom": 0.476, "structure_from_learned_potential": {"lattice_angstrom": [[11.912, 0.0, 0.0], [0.0, 11.912, 0.0], [0.0, 0.0, 11.912]], "sites_fractional": [["O", 0.8608, 0.6424, 0.9201], ["O", 0.6223, 0.6018, 0.0772], ["O", 0.491, 0.4308, 0.9448], ["O", 0.0037, 0.4862, 0.495], ["Nd", 0.9905, 0.3972, 0.3324], ["Si", 0.8194, 0.538, 0.8394], ["O", 0.35, 0.8259, 0.2416], ["Nd", 0.7291, 0.7669, 0.7515], ["Nd", 0.6561, 0.2417, 0.3178], ["O", 0.0671, 0.3083, 0.9654], ["O", 0.0811, 0.1299, 0.7198], ["Nd", 0.0033, 0.9332, 0.7062], ["O", 0.7184, 0.6532, 0.5524], ["O", 0.3151, 0.2936, 0.4801], ["O", 0.698, 0.4013, 0.2047], ["Nd", 0.5361, 0.7287, 0.5146], ["Si", 0.0985, 0.3704, 0.0814], ["O", 0.8839, 0.8172, 0.362], ["Nd", 0.2594, 0.2543, 0.2902], ["Nd", 0.6383, 0.3367, 0.8275], ["O", 0.3357, 0.1251, 0.6748], ["O", 0.8201, 0.3257, 0.4056], ["Nd", 0.3082, 0.3797, 0.8771], ["O", 0.1552, 0.3897, 0.7516], ["Nd", 0.4677, 0.9599, 0.7013], ["Nd", 0.4063, 0.4775, 0.3883], ["Nd", 0.954, 0.8211, 0.9947], ["O", 0.241, 0.0618, 0.3591], ["Nd", 0.5157, 0.7246, 0.1949], ["O", 0.4731, 0.7293, 0.7048], ["O", 0.4584, 0.3863, 0.7324], ["Si", 0.5189, 0.8851, 0.9666], ["O", 0.8743, 0.8089, 0.6338], ["Nd", 0.0914, 0.8998, 0.3743], ["Nd", 0.4206, 0.9628, 0.3442], ["Nd", 0.1951, 0.5997, 0.1872], ["Nd", 0.5186, 0.44, 0.1281], ["O", 0.1999, 0.4469, 0.329], ["Nd", 0.4861, 0.1354, 0.0609], ["O", 0.0759, 0.7774, 0.8216], ["O", 0.1278, 0.6068, 0.6542], ["Nd", 0.4728, 0.2552, 0.6018], ["Nd", 0.9998, 0.1163, 0.0509], ["Nd", 0.8848, 0.1844, 0.5289], ["Nd", 0.1781, 0.4407, 0.5629], ["O", 0.5728, 0.0797, 0.2378], ["O", 0.0918, 0.2687, 0.1769], ["O", 0.7681, 0.0835, 0.3881], ["O", 0.0689, 0.2669, 0.4688], ["O", 0.1233, 0.6975, 0.0324], ["O", 0.3301, 0.2084, 0.9591], ["O", 0.0505, 0.711, 0.2832], ["O", 0.2752, 0.9044, 0.7661], ["O", 0.7939, 0.268, 0.709], ["O", 0.6282, 0.1969, 0.9596], ["Nd", 0.1853, 0.1318, 0.5447], ["Nd", 0.4889, 0.6135, 0.854], ["O", 0.4543, 0.7649, 0.9825], ["O", 0.6323, 0.879, 0.6203], ["Nd", 0.2683, 0.7407, 0.6402], ["O", 0.3976, 0.8857, 0.5225], ["O", 0.8966, 0.1529, 0.9037], ["O", 0.8565, 0.7334, 0.1558], ["O", 0.5872, 0.9097, 0.0814], ["Si", 0.9134, 0.712, 0.2783], ["O", 0.2205, 0.4299, 0.0666], ["O", 0.599, 0.8502, 0.3459], ["O", 0.4388, 0.2798, 0.2199], ["O", 0.835, 0.0359, 0.6459], ["O", 0.8935, 0.9791, 0.1241], ["O", 0.2905, 0.6215, 0.8501], ["O", 0.0165, 0.0212, 0.4953], ["O", 0.4176, 0.9772, 0.9468], ["O", 0.5777, 0.1323, 0.7131], ["O", 0.5617, 0.596, 0.3596], ["O", 0.3887, 0.5699, 0.2024], ["Nd", 0.7174, 0.5028, 0.434], ["Nd", 0.0901, 0.5882, 0.8469], ["O", 0.0128, 0.4672, 0.1282], ["O", 0.8653, 0.5878, 0.3153], ["O", 0.1093, 0.8096, 0.5346], ["Nd", 0.743, 0.0703, 0.815], ["O", 0.5689, 0.3601, 0.4507], ["Nd", 0.7727, 0.9169, 0.5005], ["Nd", 0.2502, 0.8146, 0.9426], ["Nd", 0.2353, 0.0866, 0.8425], ["Nd", 0.9654, 0.6575, 0.5586], ["O", 0.3458, 0.5931, 0.5207], ["O", 0.9133, 0.5283, 0.7417], ["O", 0.8156, 0.4245, 0.9162], ["O", 0.6001, 0.8916, 0.8576], ["Nd", 0.7267, 0.9522, 0.2229], ["O", 0.6902, 0.5606, 0.7988], ["O", 0.1151, 0.9763, 0.9725], ["Nd", 0.9659, 0.2984, 0.7938], ["Nd", 0.8032, 0.5379, 0.1032], ["O", 0.8531, 0.8984, 0.8489]]}, "structure_after_r2scan": {"lattice_angstrom": [[11.246, 0.306, -0.258], [0.306, 12.326, 0.697], [-0.258, 0.697, 11.551]], "sites_fractional": [["O", 0.8353, 0.6682, 0.9163], ["O", 0.5904, 0.6251, 0.0917], ["O", 0.4767, 0.4575, 0.9342], ["O", 0.9701, 0.4216, 0.5396], ["Nd", 0.9766, 0.3966, 0.3263], ["Si", 0.7899, 0.5673, 0.8462], ["O", 0.3348, 0.8451, 0.2905], ["Nd", 0.7713, 0.834, 0.7842], ["Nd", 0.6456, 0.2511, 0.3042], ["O", 0.0851, 0.4182, 0.9323], ["O", 0.0709, 0.0974, 0.6503], ["Nd", 0.0418, 0.8976, 0.6402], ["O", 0.7577, 0.5744, 0.5426], ["O", 0.3227, 0.2763, 0.4846], ["O", 0.683, 0.4084, 0.1879], ["Nd", 0.5963, 0.6763, 0.5806], ["Si", 0.0984, 0.4082, 0.073], ["O", 0.8763, 0.7873, 0.3843], ["Nd", 0.2565, 0.2808, 0.2815], ["Nd", 0.6385, 0.3533, 0.8644], ["O", 0.3345, 0.1053, 0.6877], ["O", 0.8234, 0.297, 0.3967], ["Nd", 0.3015, 0.372, 0.8765], ["O", 0.1707, 0.3029, 0.7428], ["Nd", 0.4577, 0.9339, 0.6899], ["Nd", 0.4302, 0.4671, 0.4146], ["Nd", 0.9723, 0.8503, 0.0315], ["O", 0.2477, 0.092, 0.2885], ["Nd", 0.498, 0.7362, 0.237], ["O", 0.4448, 0.7269, 0.6936], ["O", 0.4644, 0.2919, 0.79], ["Si", 0.4955, 0.873, 0.9685], ["O", 0.8777, 0.778, 0.6296], ["Nd", 0.1318, 0.8817, 0.3345], ["Nd", 0.4386, 0.9998, 0.3118], ["Nd", 0.179, 0.6037, 0.198], ["Nd", 0.4864, 0.4675, 0.1287], ["O", 0.1744, 0.4567, 0.3496], ["Nd", 0.4919, 0.1189, 0.9854], ["O", 0.0227, 0.8126, 0.8304], ["O", 0.1097, 0.5579, 0.6792], ["Nd", 0.4866, 0.2074, 0.6257], ["Nd", 0.0679, 0.1154, 0.08], ["Nd", 0.927, 0.1361, 0.4853], ["Nd", 0.1799, 0.3968, 0.5581], ["O", 0.5617, 0.1134, 0.1832], ["O", 0.0706, 0.2946, 0.1514], ["O", 0.77, 0.0713, 0.358], ["O", 0.087, 0.2458, 0.4184], ["O", 0.1259, 0.7071, 0.0263], ["O", 0.2978, 0.2027, 0.9733], ["O", 0.0423, 0.7451, 0.2423], ["O", 0.242, 0.8856, 0.7069], ["O", 0.7788, 0.3015, 0.7269], ["O", 0.6735, 0.1866, 0.9503], ["Nd", 0.2269, 0.103, 0.5118], ["Nd", 0.4815, 0.6481, 0.8815], ["O", 0.4119, 0.7752, 0.0182], ["O", 0.632, 0.8504, 0.6167], ["Nd", 0.2631, 0.6718, 0.6344], ["O", 0.4333, 0.032, 0.4976], ["O", 0.9877, 0.1837, 0.8977], ["O", 0.819, 0.7637, 0.1596], ["O", 0.5614, 0.9274, 0.0718], ["Si", 0.9039, 0.7216, 0.2759], ["O", 0.2391, 0.4313, 0.1003], ["O", 0.6184, 0.8802, 0.3209], ["O", 0.4496, 0.3313, 0.2698], ["O", 0.8445, 0.0063, 0.636], ["O", 0.956, 0.9862, 0.1639], ["O", 0.2691, 0.6421, 0.8436], ["O", 0.0573, 0.9984, 0.4495], ["O", 0.4016, 0.9674, 0.898], ["O", 0.6025, 0.0673, 0.7359], ["O", 0.5275, 0.6269, 0.4097], ["O", 0.3783, 0.5834, 0.2322], ["Nd", 0.7621, 0.3983, 0.543], ["Nd", 0.0602, 0.6214, 0.8633], ["O", 0.0116, 0.5013, 0.1217], ["O", 0.8953, 0.5892, 0.3068], ["O", 0.1204, 0.7678, 0.5071], ["Nd", 0.7916, 0.1054, 0.8073], ["O", 0.584, 0.3316, 0.4833], ["Nd", 0.7601, 0.9067, 0.4833], ["Nd", 0.2318, 0.83, 0.9043], ["Nd", 0.1884, 0.1118, 0.8136], ["Nd", 0.946, 0.6296, 0.5483], ["O", 0.3387, 0.5105, 0.5741], ["O", 0.8939, 0.5364, 0.7626], ["O", 0.7773, 0.4655, 0.9461], ["O", 0.5763, 0.8253, 0.8709], ["Nd", 0.7315, 0.9772, 0.1887], ["O", 0.6599, 0.6008, 0.7791], ["O", 0.1327, 0.975, 0.9791], ["Nd", 0.9782, 0.3509, 0.7812], ["Nd", 0.7801, 0.5665, 0.1145], ["O", 0.8172, 0.9444, 0.9236]]}, "run_times": ["r²SCAN and HSE06 on the channel's crystal in our DFT code (4 atoms): 11 s on 16 vCPUs (Intel Xeon).", "melt, quench and vibrations of the glass with PET-MAD, 6 runs (97 atoms): 2,297 to 3,322 s each on 4 vCPUs (AMD EPYC).", "r²SCAN relaxation of the glass in our DFT code, 6 runs (97 atoms): 269 to 788 s each on 16 vCPUs (Intel Xeon).", "levels of the glass in our DFT code, once with HSE06 and twice with dielectric-dependent PBE0, 6 runs (97 atoms): 354 to 674 s each on 16 vCPUs (Intel Xeon).", "melt and quench of the insulator on the channel with PET-MAD, 10 runs (279 atoms): 1,305 to 2,362 s each on 16 vCPUs (AMD EPYC).", "r²SCAN relaxation of the stack in our DFT code, 10 runs (369 atoms): 672 to 2,217 s each on 16 vCPUs (Intel Xeon)."]}